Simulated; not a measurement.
{"formula": "BaFeSi4O10", "space_group": "P2_12_12", "property": "band gap", "method": {"name": "HSE06, without phonons or spin–orbit coupling", "program": "dft", "known_error": "In our tests on 44 magnetic insulators of 3d metals, HSE06 missed the measured gap, mostly an edge of absorption, by 0.7 eV on average, and was usually too wide."}, "notes": ["The least direct gap is taken within one spin.", "Excitations within a partly filled d shell can absorb light far below this gap.", "Coordinates of k are in the reciprocal axes of the conventional cell.", "The remaining notes are on the crystal's structure and ground state.", "r²SCAN+U can choose the wrong magnetic order, or give one to a crystal that really has none."], "caution": "The crystal's structure or ground state is in some doubt; see the notes after the results.", "values": {"band_gap_eV": 4.11, "gap_type": "between opposite spins", "valence_top_at": "zone-boundary point k = (0, 0, 0.5)", "conduction_bottom_at": "Γ", "least_direct_gap_eV": 4.32, "least_direct_gap_at": "Γ", "sizes_of_the_largest_moments_within_atomic_spheres_μB": {"Fe": 3.4}}, "structure": {"cell": {"a": 7.416, "b": 7.564, "c": 8.084}, "sites": [["Ba", "2a", 0, 0, 0.0236], ["Fe", "2b", 0, 0.5, 0.81], ["Si", "4c", 0.1846, 0.2798, 0.3279], ["Si", "4c", 0.2426, 0.6844, 0.2948], ["O", "4c", 0.0274, 0.7194, 0.2731], ["O", "4c", 0.1499, 0.2762, 0.8528], ["O", "4c", 0.1923, 0.2552, 0.5263], ["O", "4c", 0.2259, 0.6266, 0.7769], ["O", "4c", 0.2251, 0.9705, 0.7194]], "relaxed_in": "r²SCAN+U (U = 2.5 eV on Fe)", "starting_structure": "a calculated one from the Materials Project"}, "ground_state": {"method": "r²SCAN+U", "program": "dft", "energy_above_hull_meV_per_atom": 0, "band_gap_eV": 3.51, "magnetic_order": "ferromagnetic", "kind_of_order_is_decided_in_this_method": false}, "notes_on_the_results": {"notes": ["The valence top is in the minority spin, and the conduction bottom in the other.", "The remaining notes are on the crystal's structure and ground state.", "The magnetic order is undecided, since the lowest states are too close to rank with confidence.", "The gap depends on the order: in r²SCAN+U and on the same k-points, another state, with opposed spins and no net moment, has a gap that is 0.10 eV wider."]}, "run_times": {"this_property": ["HSE06 single point with band energies (32 atoms, 3×3×3 k-mesh, bands at 8 k-points, spin-polarised): 4.5 min on 16 vCPUs (AMD EPYC)."]}}